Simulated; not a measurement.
{"formula": "ScCo2SiC", "space_group": "Cmcm", "property": "Bader charges", "method": {"name": "r²SCAN, with Bader's analysis of the density", "program": "our DFT code", "known_error": "In our tests on over 100 crystals, our DFT code's and VASP's mean charges of an element differed by 0.01 e in the median, and by about 0.3 e at most, in perchlorates, where our DFT code's match a calculation with all the electrons."}, "notes": ["A Bader charge is not an oxidation state: in a salt it's usually smaller, and in an alloy it also counts how the atoms share the space.", "Our own script averages the atoms' charges, and gives any maximum of the density on a bond between two like atoms of a non-metal or metalloid to those atoms.", "Electrons between the atoms, as in an electride, count as an atom's unless the density has a maximum there."], "structure": {"cell": {"a": 3.529, "b": 10.294, "c": 6.536}, "sites": [["Sc", "4c", 0, 0.4547, 0.25], ["Co", "8f", 0, 0.1632, 0.055], ["Si", "4c", 0, 0.7314, 0.25], ["C", "4a", 0, 0, 0]], "relaxed_in": "r²SCAN", "starting_structure": "a calculated one, made by putting other elements into a structure from the Materials Project or the Crystallography Open Database and relaxing it with the learned potential PET-OMat"}, "values": {"mean_charges_e": {"Sc": 1.73, "Co": -0.3, "Si": 0.15, "C": -1.28}, "mean_basin_volumes_Å3": {"Sc": 9.9, "Co": 12.2, "Si": 13.0, "C": 12.0}}, "ground_state": {"method": "r²SCAN", "program": "our DFT code", "energy_above_hull_meV_per_atom": 0, "magnetic_order": "none"}, "run_times": {"this_property": ["Our DFT code, r²SCAN single point with Bader charges (10 atoms, 750 k-points): 53 s on 4 vCPUs (AMD EPYC)."]}}